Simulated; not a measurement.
{"formula": "SiP2O7", "space_group": "P6_3/m", "property": "spontaneous polarisation and its reversal", "method": {"name": "the symmetry of the structure as r²SCAN relaxed it, within 0.03 Å", "program": "dft", "known_error": "A shallow polar well can be lost in this method, as that of SbSI, a real ferroelectric, was in our tests."}, "notes": ["The remaining notes are on the crystal's structure and ground state.", "A real form can lie above another if it is made at high pressure or temperature. DFT can also misrank two forms, as r²SCAN puts rutile above anatase, and hcp Co above bcc.", "The gap in r²SCAN is typically 20 to 30% too narrow, by our tests."], "structure": {"cell": {"a": 4.718, "c": 12.032}, "sites": [["Si", "2b", 0, 0, 0], ["P", "4f", "1/3", "2/3", 0.12], ["O", "2c", "1/3", "2/3", 0.25], ["O", "12i", 0.0637, 0.3298, 0.086]], "relaxed_in": "r²SCAN", "starting_structure": "a measured one from the Crystallography Open Database"}, "values": {"spontaneous_polarisation_μC_per_cm2": 0}, "ground_state": {"method": "r²SCAN", "program": "dft", "energy_above_hull_meV_per_atom": 6, "magnetic_order": "none"}, "notes_on_the_results": {"notes": ["The polar starting structure relaxes into one that isn't polar, and so has nothing to reverse.", "The remaining notes are on the crystal's structure and ground state.", "The crystal's relaxation began in space group P6_3 with 20 atoms in the primitive cell, and ended within 0.03 Å of the higher symmetry of space group P6_3/m.", "The crystal lies 6 meV per atom above another structure of this formula, a measured one (COD 8103663) in space group P2_1/c."]}}